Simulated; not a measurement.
{"formula": "SrHfPd2", "space_group": "P4/mmm", "property": "relaxed structure and formation energy", "method": {"name": "r²SCAN", "program": "dft", "known_error": "On alloys and other crystals with few anions or none in our tests, it missed measured formation enthalpies by 0.05 eV per atom and volumes by 1.5% on average. Its competing phases and elements may have used any of our builds. Put on one zero, their energies agreed within 0.13 meV per atom in nine of ten, but about one magnetic run in fifty ended in another state."}, "notes": ["A learned potential took the relaxation's first steps, and DFT finished it. No distortion of lower symmetry was looked for, except any that an order of spins or orbitals brings, so the crystal may be unstable against one.", "The values with spin–orbit coupling rest on a further run, with no atom moved. All the others leave it out.", "The hull is built from a list of measured and predicted phases of these elements, in the same method. Most of those were relaxed by a learned potential and then loosely by DFT, which in a few left the potential's cell as it was.", "In our tests the cohesive energies of 22 transition metals missed by 0.4 eV per atom on average, and a compound carries its elements' errors in proportion.", "The states at the Fermi level are averaged over about 0.1 eV.", "The formation energy is relative to fcc Sr (ferromagnetic in r²SCAN, unlike the real metal; the moments lower that metal by about 8 meV per Sr atom), hcp Hf and fcc Pd (ferromagnetic in r²SCAN, unlike the real metal; the moments lower that metal by about 10 meV per Pd atom).", "Our list of phases has no other structure of this formula, so none was compared."], "values": {"formation_energy_eV_per_atom": -0.623, "energy_above_hull_meV_per_atom": 38, "cohesive_energy_eV_per_atom": 4.71, "band_gap_eV": 0.0, "states_at_fermi_level_per_eV_per_atom": 0.54, "unenhanced_sommerfeld_coefficient_mJ_per_K2_per_mol_of_atoms": 1.28, "density_g_per_cm3": 9.17, "volume_Å3_per_atom": 21.69, "magnetic_order": "none", "formation_energy_with_spin_orbit_eV_per_atom": -0.622, "band_gap_with_spin_orbit_eV": 0.0, "states_at_fermi_level_with_spin_orbit_per_eV_per_atom": 0.54, "dimensions_of_bonding": 3, "is_polar": false, "nearest_neighbours_Å": {"Hf–Pd": 2.8, "Sr–Pd": 3.34}, "neighbours": {"Sr": "8 Pd at 3.34 Å and 4 Sr at 3.41 Å", "Hf": "8 Pd at 2.80 Å and 4 Hf at 3.41 Å", "Pd": "4 Hf at 2.80 Å, 5 Pd (1 at 2.85 and 4 at 3.41 Å) and 4 Sr at 3.34 Å"}, "shortest_distances_of_other_pairs_Å": {"Sr–Hf": 3.73}, "lowest_mixture_of_other_formulas": [{"formula": "Sr3Pd2", "space_group": "R-3", "share_of_atoms": 0.417, "formation_energy_eV_per_atom": -0.538, "structure_is_by_analogy": true}, {"formula": "Hf3Pd5", "space_group": "P4/mmm", "share_of_atoms": 0.333, "formation_energy_eV_per_atom": -0.797, "structure_is_by_analogy": true}, {"formula": "HfPd", "space_group": "Cmcm", "share_of_atoms": 0.25, "formation_energy_eV_per_atom": -0.684, "structure_is_from": "the Materials Project"}], "energy_above_that_mixture_meV_per_atom": 38}, "structure": {"cell": {"a": 3.409, "c": 7.464}, "sites": [["Sr", "1a", 0, 0, 0], ["Hf", "1b", 0, 0, 0.5], ["Pd", "2h", 0.5, 0.5, 0.309]], "relaxed_in": "r²SCAN", "before_relaxation": {"source": "a calculated one from the Alexandria database", "space_group": "P4/mmm", "cell": {"a": 3.413, "c": 7.555}, "sites": [["Sr", "1a", 0, 0, 0], ["Hf", "1b", 0, 0, 0.5], ["Pd", "2h", 0.5, 0.5, 0.3083]]}}, "notes_on_the_results": {"notes": ["No lower state came from starting with parallel or opposed spins."]}, "run_times": {"relaxation_and_ground_state": ["The learned potential PET-MAD, first guess at the structure, which DFT may not use (4 atoms): 10 s on 4 vCPUs (AMD EPYC).", "r²SCAN single point, 10 runs: from 4 s (4 atoms, 400 k-points, light settings) to 12 s (8 atoms, 192 k-points, spin-polarised, light settings) on 4 vCPUs (Intel Xeon), summing to 77 s.", "r²SCAN relaxation (4 atoms, 432 k-points, 4 steps): 8 s on 4 vCPUs (Intel Xeon).", "r²SCAN relaxation (4 atoms, 2,352 k-points, 5 steps): 8 s on 16 vCPUs (AMD EPYC).", "r²SCAN single point with band energies (4 atoms, 512 k-points, bands at 228 k-points): 8 s on 4 vCPUs (Intel Xeon).", "r²SCAN single point with density of states (4 atoms, 1,600 k-points): 12 s on 4 vCPUs (Intel Xeon).", "r²SCAN+SOC single point with density of states (4 atoms, 1,600 k-points): 17 s on 16 vCPUs (AMD EPYC).", "Together these used 14 vCPU-minutes."]}}